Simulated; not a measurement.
{"formula": "K2NpGeSe4", "space_group": "P2/m", "property": "effective masses", "method": {"name": "r²SCAN+rVV10 without spin–orbit coupling or phonons, as the bare bands' conductivity masses, averaged over each edge's carriers at 300 K", "program": "The DFT code and BoltzTraP2 26.3.1", "known_error": "We have no test on magnets or on bands as narrow as its electrons', whose masses depend strongly on the functional, and whose real carriers often hop as small polarons."}, "notes": ["A carrier's mass is the harmonic mean over directions.", "The distance to the next band is the least at one k-point, among the states within 0.1 eV of the edge.", "The moments are held in their order, which a real crystal may have lost at 300 K. Another order, even of nearly the same energy, can halve or double a heavy mass.", "Values are capped at 50 mₑ. A heavier mass is only rough, and the interpolation's noise can make it far too light.", "In reality an actinide's 5f bands are much changed by spin–orbit coupling and by correlation, which are left out, so the figures for any edge that is made of them are only a rough guide.", "The remaining notes are on the crystal's structure and ground state.", "A partly filled 5f shell has several states in r²SCAN, and a calculation can end in one that is up to 0.1 eV per atom above the lowest, with another gap and another ranking of the magnetic orders.", "The ground state's moments on neptunium are the spins alone, without the orbital moments that spin–orbit coupling brings. The real moments on neptunium, and their order, may be quite different, or they may vanish.", "r²SCAN puts the filled 5f levels of neptunium too high and the empty ones too low, so the real gap may be much wider than r²SCAN's.", "r²SCAN+rVV10 can choose the wrong magnetic order, or give one to a crystal that really has none."], "caution": "Some of these results are doubtful; see the notes after them.", "values": {"electron_mass_mₑ": 10, "electron_masses_by_direction_mₑ": {"along b": 3.9, "at 4° from a": 35, "at 4° from the normal to the ab plane": "over 50"}, "electron_density_of_states_mass_mₑ": 13, "effective_density_of_conduction_states_at_300_K_per_cm3": 1.2e+21, "distance_to_the_next_conduction_band_of_its_spin_eV": 0.0, "hole_mass_mₑ": 1.0, "hole_masses_by_direction_mₑ": {"along a": 0.38, "along b": 2.8, "normal to the ab plane": "over 50"}, "hole_density_of_states_mass_mₑ": 3.0, "effective_density_of_valence_states_at_300_K_per_cm3": 1.3e+20, "distance_to_the_next_valence_band_of_its_spin_eV": 0.2}, "structure": {"cell": {"a": 7.254, "b": 4.192, "c": 7.805, "beta": 107.49}, "sites": [["K", "1a", 0, 0, 0], ["K", "1e", 0.5, 0.5, 0], ["Np", "1f", 0, 0.5, 0.5], ["Ge", "1g", 0.5, 0, 0.5], ["Se", "2m", 0.2346, 0, 0.7043], ["Se", "2n", 0.2604, 0.5, 0.3001]], "relaxed_in": "r²SCAN+rVV10", "starting_structure": "a calculated one from the Alexandria database"}, "ground_state": {"method": "r²SCAN+rVV10", "program": "dft", "energy_above_hull_meV_per_atom": 56, "magnetic_order": "antiferromagnetic"}, "notes_on_the_results": {"notes": ["Electrons: 3.85 mₑ along b, 35.3 at 4° from a and over 270 at 4° from the normal to the ab plane, with a harmonic mean of 10.3. Their density-of-states mass, with all bands and valleys, is 13.4 mₑ. At the edge's own wavevector, the next band of its spin lies 0.14 eV higher. Among the states within 0.1 eV of the edge, that vertical distance falls to zero.", "Holes: 0.38 mₑ along a, 2.78 along b and 78 normal to the ab plane, with a harmonic mean of 1.01. Their density-of-states mass, with all bands and valleys, is 3.02 mₑ. At the edge's own wavevector, the next band of its spin lies 0.59 eV lower. Among the states within 0.1 eV of the edge, that vertical distance falls to about 0.20 eV.", "HSE06 puts a band edge in another valley, so the masses may differ from these.", "The gap of these bands, 0.82 eV, is well under HSE06's, 1.44, so their edges may be other states than the real ones, or have other shapes.", "The magnetic cell is twice as large as the crystal's primitive cell. That folds the bands, so the next band can be the same one, brought from another wavevector."]}, "run_times": {"this_property": ["r²SCAN+rVV10 single point with band energies, 6 runs (16 atoms, 84 k-points, spin-polarised): from 3.0 min (bands at 39 k-points) to 6.2 min (bands at 320 k-points) on 16 vCPUs (Intel Xeon), summing to 29 min.", "BoltzTraP2, band interpolation and Boltzmann transport (16 atoms, 12 bands, 644 irreducible k-points): 20 s on 4 vCPUs (AMD EPYC).", "Together these used 7.7 vCPU-hours."]}}